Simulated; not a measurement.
{"formula": "CoNi2PdAl4", "space_group": "R-3m", "property": "relaxed structure and formation energy", "method": {"name": "r²SCAN", "program": "dft", "known_error": "On magnetic metals in our tests, it missed measured formation enthalpies by 0.08 eV per atom and volumes by 2% on average. Its competing phases and elements may have used any of our builds. Put on one zero, their energies agreed within 0.13 meV per atom in nine of ten, but about one magnetic run in fifty ended in another state."}, "notes": ["A learned potential took the relaxation's first steps, and DFT finished it. No distortion of lower symmetry was looked for, except any that an order of spins or orbitals brings, so the crystal may be unstable against one.", "The hull is built from a list of measured and predicted phases of these elements, in the same method. Most of those were relaxed by a learned potential and then loosely by DFT, which in a few left the potential's cell as it was.", "In our tests the cohesive energies of 22 transition metals missed by 0.4 eV per atom on average, and a compound carries its elements' errors in proportion.", "The states at the Fermi level are averaged over about 0.1 eV.", "A label such as Al1 counts that element's sites, in the structure's order.", "Our list of phases has no other structure of this formula, so none was compared.", "r²SCAN puts the magnetic metals Cr, Fe and Co too low in energy beside many of their compounds, so one that has been made can seem unstable, most of all where that element is among its competing phases. In our tests, the formation energies of CoSb, Co₂P, Zr₂Co, HfCo₂, FeGe, FeSi and Cr₃Si lay about 0.1 to 0.2 eV per atom above measured ones, but those of Pt's alloys with Cr or Fe (CrPt₃, FePt, FePt₃ and Fe₃Pt) lay about as far below.", "r²SCAN can give a metal moments that are too large, or that the real one lacks, and can choose the wrong order."], "values": {"formation_energy_eV_per_atom": -0.662, "energy_above_hull_meV_per_atom": 45, "cohesive_energy_eV_per_atom": 4.72, "band_gap_eV": 0.0, "states_at_fermi_level_per_eV_per_atom": 0.4, "unenhanced_sommerfeld_coefficient_mJ_per_K2_per_mol_of_atoms": 0.94, "density_g_per_cm3": 6.54, "volume_Å3_per_atom": 12.4, "magnetic_order": "antiferromagnetic", "kind_of_order_is_decided_in_this_method": true, "net_moment_μB_per_formula_unit": 0.0, "dimensions_of_bonding": 3, "is_polar": false, "nearest_neighbours_Å": {"Ni–Al": 2.44, "Co–Al": 2.45, "Pd–Al": 2.55}, "neighbours": {"Co": "8 Al (2 at 2.45 and 6 at 2.50 Å) and 6 Ni at 2.89 Å", "Ni": "8 Al at 2.44 to 2.66 Å, 3 Co at 2.89 Å and 3 Pd at 2.94 Å", "Pd": "8 Al (6 at 2.55 and 2 at 2.59 Å) and 6 Ni at 2.94 Å", "Al1": "1 Co at 2.45 Å, 4 Ni (3 at 2.51 and 1 at 2.66 Å), 3 Pd at 2.55 Å and 3 Al at 2.90 Å", "Al2": "4 Ni (1 at 2.44 and 3 at 2.53 Å), 3 Co at 2.50 Å, 1 Pd at 2.59 Å and 6 Al (3 at 2.85 and 3 at 2.90 Å)"}, "lowest_mixture_of_other_formulas": [{"formula": "CoNiAl2", "space_group": "Fm-3m", "share_of_atoms": 0.5, "formation_energy_eV_per_atom": -0.613, "structure_is_by_analogy": true}, {"formula": "NiAl", "space_group": "Pm-3m", "share_of_atoms": 0.25, "formation_energy_eV_per_atom": -0.676, "structure_is_from": "the Materials Project"}, {"formula": "PdAl", "space_group": "P2_13", "share_of_atoms": 0.25, "formation_energy_eV_per_atom": -0.926, "structure_is_from": "the Materials Project"}], "energy_above_that_mixture_meV_per_atom": 45}, "structure": {"cell": {"a": 4.116, "c": 20.277}, "sites": [["Co", "3a", 0, 0, 0], ["Ni", "6c", 0, 0, 0.252], ["Pd", "3b", 0, 0, 0.5], ["Al", "6c", 0, 0, 0.1209], ["Al", "6c", 0, 0, 0.3722]], "relaxed_in": "r²SCAN", "before_relaxation": {"source": "a calculated one from the Alexandria database", "space_group": "R-3m", "cell": {"a": 4.137, "c": 20.516}, "sites": [["Co", "3a", 0, 0, 0], ["Ni", "6c", 0, 0, 0.2526], ["Pd", "3b", 0, 0, 0.5], ["Al", "6c", 0, 0, 0.1204], ["Al", "6c", 0, 0, 0.3718]]}}, "notes_on_the_results": {"notes": ["The formation energy is relative to ferromagnetic fcc Co (lower in r²SCAN than its usual form), ferromagnetic fcc Ni, fcc Pd (ferromagnetic in r²SCAN, unlike the real metal; the moments lower that metal by about 10 meV per Pd atom) and fcc Al."]}, "run_times": {"relaxation_and_ground_state": ["The learned potential PET-OMat, first guess at the structure, which DFT may not use (8 atoms): 10 s on 4 vCPUs (AMD EPYC).", "r²SCAN single point, 6 runs: from 7 s (8 atoms, 392 k-points, light settings) to 26 s (8 atoms, 864 k-points, spin-polarised) on 4 vCPUs (AMD EPYC), summing to 85 s.", "r²SCAN single point, 4 runs (spin-polarised): from 13 s (16 atoms, 196 k-points, light settings) to 31 s (32 atoms, 128 k-points, light settings) on 16 vCPUs (AMD EPYC), summing to 70 s.", "r²SCAN relaxation, 2 runs (spin-polarised): 12 s (8 atoms, 400 k-points, 5 steps) and 18 s (16 atoms, 432 k-points, 4 steps) on 16 vCPUs (AMD EPYC).", "r²SCAN single point with band energies (16 atoms, 432 k-points, bands at 111 k-points, spin-polarised): 23 s on 16 vCPUs (AMD EPYC).", "Together these used 39 vCPU-minutes."]}}